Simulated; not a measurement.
{"formula": "Ni2Ge", "space_group": "Pnma", "property": "surface energy and work function", "of": {"face": "(1 0 0)", "termination": "Ni, with Ni at 0.65 Å and Ge at 0.86 Å beneath it as cut"}, "method": {"name": "r²SCAN on a slab", "program": "dft", "known_error": "In our r²SCAN tests, work functions were 0.2 eV too low on average and up to 0.7 (37 faces of 16 crystals), and five elements' mean surface energies within 21% of measurement; compounds' are untested."}, "notes": ["The slab has no spin, so any moment that Ni would take up at the face is left out.", "The surface stress is rough: in our test on one face of a metal, it went from 0.8 to 1.9 N/m with the mesh and the thickness.", "The cut breaks 36.7 Ni–Ni (2.62 to 2.75 Å) and 29.4 Ni–Ge (2.37 to 2.79 Å) bonds per nm², for the two new faces together.", "The slab is bare and stoichiometric. A learned potential (PET-OMat) chose its cut and starting positions, from which r²SCAN relaxed it. A reconstruction may have been missed, and no other thickness was tried."], "values": {"surface_energy_J_per_m2": 1.37, "work_function_eV": 4.8, "tensile_surface_stress_averaged_over_directions_N_per_m": 2.7, "outer_atoms_move_out_from_slab_middle_A": {"Ni": -0.28}}, "structure": {"cell": {"a": 5.096, "b": 3.788, "c": 7.183}, "sites": [["Ni", "4c", 0.0437, 0.25, 0.2072], ["Ni", "4c", 0.171, 0.25, 0.5604], ["Ge", "4c", 0.2124, 0.25, 0.8867]], "relaxed_in": "r²SCAN", "starting_structure": "a calculated one from the Materials Project", "slab": {"atoms": 36, "thickness_A": 15.3, "surface_cell": {"a": 3.79, "b": 7.18, "gamma": 90.0}}}, "ground_state": {"method": "r²SCAN", "program": "dft", "energy_above_hull_meV_per_atom": 3, "magnetic_order": "none"}, "run_times": {"this_property": ["The learned potential PET-OMat, first guess at the structure, which DFT may not use (12 atoms): 7 s on 4 vCPUs (Intel Xeon).", "The learned potential PET-OMat, screening and relaxations of candidate slabs, 3 runs (at most 112 atoms): from 54 s (1 face) to 4.3 min (14 faces) on 16 vCPUs (AMD EPYC), summing to 6.5 min.", "r²SCAN relaxation in a fixed cell, 4 runs (cell with vacuum): from 26 s (24 atoms, 80 k-points, 4 steps) to 64 s (36 atoms, 60 k-points, 5 steps) on 16 vCPUs (AMD EPYC), summing to 3.3 min.", "r²SCAN single point, 7 runs: from 23 s (12 atoms, 1,560 k-points) to 65 s (24 atoms, 165 k-points, cell with vacuum) on 16 vCPUs (AMD EPYC), summing to 4.8 min.", "Together these used 3.9 vCPU-hours.", "These runs were for 4 cuts of its faces together."]}}